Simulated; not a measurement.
{"formula": "Cs5TlCl6", "space_group": "C2/m", "property": "relaxed structure and formation energy", "method": {"name": "r²SCAN+rVV10", "program": "our DFT code"}, "notes": ["A learned potential took the relaxation's first steps, and DFT finished it. No distortion of lower symmetry was looked for, except any that an order of spins or orbitals brings, so the crystal may be unstable against one.", "The values with spin–orbit coupling rest on a further run, with no atom moved. All the others leave it out. In our tests on six compounds, our DFT code and VASP differed by 0.01 eV per atom on average in the coupling's effect on the formation energy.", "The hull is built from a list of measured and predicted phases of these elements, in the same method. Most of those were relaxed by a learned potential and then loosely by DFT, which in a few left the potential's cell as it was.", "Without spin–orbit coupling, which lowers free atoms of Tl, Pb, Bi and Po, the cohesive energy is too high.", "A label such as Cs1 counts that element's sites, in the structure's order.", "The formation energy is relative to bcc Cs, hcp Tl and Cl₂ molecules.", "Our list of phases has no other structure of this formula, so none was compared.", "Without spin–orbit coupling, the gap in r²SCAN+rVV10 of a halide of Tl or Pb is typically about 10% too narrow.", "With spin–orbit coupling a gap in r²SCAN+rVV10 is usually too narrow, so it needn't be nearer the real one than the gap without."], "values": {"formation_energy_eV_per_atom": -2.109, "energy_above_hull_meV_per_atom": 44, "cohesive_energy_eV_per_atom": 3.29, "band_gap_eV": 5.03, "gap_is_direct": true, "least_direct_gap_eV": 5.03, "density_g_per_cm3": 3.77, "volume_Å3_per_atom": 39.71, "magnetic_order": "none", "formation_energy_with_spin_orbit_eV_per_atom": -2.094, "band_gap_with_spin_orbit_eV": 4.56, "least_direct_gap_with_spin_orbit_eV": 4.56, "dimensions_of_bonding": 3, "is_polar": false, "nearest_neighbours_Å": {"Tl–Cl": 3.27, "Cs–Cl": 3.41}, "neighbours": {"Cs1": "6 Cl (4 at 3.41 and 2 at 3.54 Å) [CsCl₆ octahedron, angles 85 to 95°]", "Cs2": "6 Cl (2 at 3.41, 2 at 3.42 and 2 at 3.52 Å) [CsCl₆ octahedron, angles 85 to 93°]", "Cs3": "6 Cl at 3.43 Å [CsCl₆ octahedron, angles 85 to 92°]", "Tl": "6 Cl (4 at 3.27 and 2 at 3.28 Å) [TlCl₆ octahedron]", "Cl1": "1 Tl at 3.28 Å and 5 Cs (2 at 3.42, 2 at 3.43 and 1 at 3.54 Å)", "Cl2": "1 Tl at 3.27 Å and 5 Cs (2 at 3.41, 2 at 3.43 and 1 at 3.52 Å)"}, "lowest_mixture_of_other_formulas": [{"formula": "CsCl", "space_group": "Pm-3m", "share_of_atoms": 0.833, "formation_energy_eV_per_atom": -2.341, "structure_is_from": "the Materials Project"}, {"formula": "TlCl", "space_group": "Pm-3m", "share_of_atoms": 0.167, "formation_energy_eV_per_atom": -1.214, "structure_is_from": "the Materials Project"}], "energy_above_that_mixture_meV_per_atom": 44}, "structure": {"cell": {"a": 8.364, "b": 14.477, "c": 8.352, "beta": 109.53}, "sites": [["Cs", "2a", 0, 0, 0], ["Cs", "4g", 0, 0.3303, 0], ["Cs", "4h", 0, 0.1657, 0.5], ["Tl", "2d", 0, 0.5, 0.5], ["Cl", "4i", 0.2633, 0, 0.7444], ["Cl", "8j", 0.2394, 0.3406, 0.7409]], "relaxed_in": "r²SCAN+rVV10", "before_relaxation": {"source": "a calculated one from the Alexandria database", "space_group": "C2/m", "cell": {"a": 8.559, "b": 14.82, "c": 8.546, "beta": 109.54}, "sites": [["Cs", "2a", 0, 0, 0], ["Cs", "4g", 0, 0.333, 0], ["Cs", "4h", 0, 0.1667, 0.5], ["Tl", "2d", 0, 0.5, 0.5], ["Cl", "4i", 0.261, 0, 0.7423], ["Cl", "8j", 0.2414, 0.3398, 0.7435]]}}, "notes_on_the_results": {"notes": ["The relaxed crystal is itself among the listed phases, one from Alexandria.", "No moments survive from a start with parallel spins.", "The band gap is direct, at the zone-boundary point k = (0, 0, 0.5). Here k is in the reciprocal axes of the conventional cell."], "on_the_method": {"known_error": "On compounds with a large volume per atom in our tests, it missed measured formation enthalpies by 0.06 eV per atom and volumes by 1.7% on average. Its competing phases and elements may have used any of our builds. Put on one zero, their energies agreed within 0.13 meV per atom in nine of ten, but about one magnetic run in fifty ended in another state."}}, "run_times": {"relaxation_and_ground_state": ["The learned potential PET-MAD, first guess at the structure, which DFT may not use (12 atoms): 13 s on 4 vCPUs (AMD EPYC).", "Our DFT code, r²SCAN+rVV10 single point, 2 runs (12 atoms): 5 s (18 k-points) and 11 s (3×3×3 k-mesh, spin-polarised) on 4 vCPUs (AMD EPYC).", "Our DFT code, r²SCAN+rVV10 relaxation, 2 runs (12 atoms): 7 s (100 k-points, 2 steps) and 11 s (3×3×3 k-mesh, 7 steps) on 16 vCPUs (AMD EPYC).", "Our DFT code, r²SCAN+rVV10 single point with band energies, 3 runs (12 atoms, 3×3×3 k-mesh): from 6 s (bands at 17 k-points) to 9 s (bands at 44 k-points) on 16 vCPUs, summing to 24 s.", "Our DFT code, r²SCAN+rVV10+SOC single point with band energies, 2 runs (12 atoms, 18 k-points): 7 s (bands at 11 k-points) and 9 s (with a search for the band edges over many further k-points) on 16 vCPUs (AMD EPYC).", "Together these used 17 vCPU-minutes."]}}